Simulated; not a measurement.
{"formula": "Sr4CaF10", "space_group": "I4/m", "property": "spin–orbit splittings at the band edges", "method": {"name": "r²SCAN with spin–orbit coupling", "program": "dft", "known_error": "In our tests on 11 semiconductors with no atom heavier than tellurium, r²SCAN's split-off energies were typically 5% under the measured ones (in Carrier and Wei, arXiv:cond-mat/0403409), while its gaps are usually too narrow, and its spin splittings have had only one test against measurement (Sakano et al., arXiv:1205.3005)."}, "notes": ["The bands, and so the gap, were made self-consistent with spin–orbit coupling, with no atom moved.", "The crystal has an inversion, which with time reversal keeps every level twofold, so no band's spins are split.", "Coordinates of k are in the reciprocal axes of the conventional cell.", "The remaining notes are on the crystal's structure and ground state.", "The gap of a halide in r²SCAN is typically 25 to 35% too narrow, by our tests."], "structure": {"cell": {"a": 9.046, "c": 5.725}, "sites": [["Sr", "8h", 0.2021, 0.3993, 0], ["Ca", "2a", 0, 0, 0], ["F", "4d", 0, 0.5, 0.25], ["F", "16i", 0.0975, 0.194, 0.2422]], "relaxed_in": "r²SCAN", "starting_structure": "a calculated one from the Alexandria database"}, "values": {"r²SCAN_gap_without_the_coupling_eV": 7.64, "r²SCAN_gap_with_the_coupling_eV": 7.64, "valence_top_at": "zone-boundary point k = (1, 0, 0)", "conduction_bottom_at": "Γ", "valence_spin_splitting_meV": 0, "valence_spin_splitting_coefficient_α_eV_Å": 0, "conduction_spin_splitting_meV": 0, "conduction_spin_splitting_coefficient_α_eV_Å": 0}, "ground_state": {"method": "r²SCAN", "program": "dft", "energy_above_hull_meV_per_atom": 8, "magnetic_order": "none"}, "notes_on_the_results": {"notes": ["Without the coupling, neither edge is a threefold level that lies clear of the other bands, so no split-off energy is given."]}, "run_times": {"this_property": ["r²SCAN+SOC single point with band energies (15 atoms, 45 k-points, with a search for the band edges over many further k-points): 15 s on 16 vCPUs (AMD EPYC)."]}}